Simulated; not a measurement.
{"formula": "Fe6NiPt12", "space_group": "R-3", "property": "electric field gradients and quadrupole couplings", "method": {"name": "r²SCAN", "program": "our DFT code", "known_error": "These runs use our DFT code's usual PAW data, as the ground state did."}, "notes": ["The gradients are for atoms at rest. Vzz is the tensor's principal value of largest size. A coupling is the size of eQVzz/h, for the isotope's tabulated quadrupole moment Q (Stone, IAEA, INDC(NDS)-0833, 2021). A site's number counts its element's sites in the structure's order.", "Spin–orbit coupling is left out, which can move the gradients at and beside Pt. In our tests it moved some heavy elements' by next to nothing, and Bi's in Bi₂Se₃ by over half.", "The gradients are those of the magnetic state, whose order, uneven filling of the orbitals or slight distortion can give a site a gradient or an asymmetry that the structure's symmetry forbids. Where it makes a site's atoms differ, the largest is given. An NQR line leaves out the hyperfine field of that order, which would split it.", "The remaining notes are on the crystal's structure and ground state.", "r²SCAN puts the magnetic metals Cr, Fe and Co too low in energy beside many of their compounds, so one that has been made can seem unstable, most of all where that element is among its competing phases.", "r²SCAN can give a metal moments that are too large, or that the real one lacks, and can choose the wrong order."], "caution": "Some of these results are doubtful; see the notes after them.", "values": {"sites": {"Fe": {"Vzz_1e21_V_per_m2": -0.77, "asymmetry": 0.99}, "Ni": {"Vzz_1e21_V_per_m2": -1.2, "asymmetry": 0.0, "isotope": "61Ni", "quadrupole_coupling_size_MHz": 4.71, "highest_NQR_line_MHz": 2.35}, "Pt1": {"Vzz_1e21_V_per_m2": 5.03, "asymmetry": 0.98}, "Pt2": {"Vzz_1e21_V_per_m2": 5.62, "asymmetry": 0.95, "Vzz_axis": "at 43° to its shortest bond (to Fe)"}}}, "structure": {"cell": {"a": 11.858, "c": 6.703}, "sites": [["Fe", "18f", 0.0293, 0.2765, 0.3383], ["Ni", "3a", 0, 0, 0], ["Pt", "18f", 0.0084, 0.14, 0.6641], ["Pt", "18f", 0.0672, 0.5612, 0.6704]], "relaxed_in": "r²SCAN", "starting_structure": "a calculated one from the Alexandria database"}, "ground_state": {"method": "r²SCAN", "program": "our DFT code", "energy_above_hull_meV_per_atom": 55, "magnetic_order": "ferromagnetic"}, "notes_on_the_results": {"notes": ["By Löwdin's projections in our DFT code, Pt1's d orbitals hold 9.03 electrons, and dxy + dx²−y² − (dxz + dyz)/2 − dz² is −0.03, with z along the axis of Vzz; Pt2's d orbitals hold 9.05 electrons, and dxy + dx²−y² − (dxz + dyz)/2 − dz² is −0.04, with z along the axis of Vzz. These counts move charge from anions to cations, so they compare only between sites with like neighbours, and to about 0.03 electron. A positive imbalance makes Vzz more positive, but uneven p orbitals, which aren't counted, often outweigh it.", "The gradient at Pt1 and Pt2 is what is left of large parts that cancel.", "The gradient at Ni is less sure than the known error says. In our repeats of gradients over 0.3 × 10²¹ V/m² that passed our other checks, our DFT code's and VASP's sizes differed by over a quarter at 17 of 48 sites of Ni, against 4% of the sites of most other elements.", "At Fe and Ni, a coarser mesh of k-points may change the gradient by up to a quarter, or by 0.04 × 10²¹ V/m² where it is small.", "We haven't compared a gradient at Pt1 and Pt2 with measurement, so the known error doesn't cover it.", "Where the asymmetry is near 1, Vzz's sign and axis say little."]}, "run_times": {"this_property": ["Our DFT code, r²SCAN single point with electric field gradients (19 atoms, 756 k-points, spin-polarised): 2.6 min on 16 vCPUs (Intel Xeon).", "Our DFT code, r²SCAN single point with electric field gradients on a coarser k-mesh as a check (19 atoms, 392 k-points, spin-polarised): 2.1 min on 16 vCPUs (Intel Xeon).", "Our DFT code, r²SCAN single point (19 atoms, 392 k-points, spin-polarised): 4.1 min on 16 vCPUs (Intel Xeon).", "Together these used 2.3 vCPU-hours."]}}